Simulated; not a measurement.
{"formula": "Y(SeO3)F", "space_group": "P2_1/c", "property": "Bader charges", "method": {"name": "r²SCAN, with Bader's analysis of the density", "program": "our DFT code", "known_error": "In our tests on over 100 crystals, our DFT code's and VASP's mean charges of an element differed by 0.01 e in the median, and by about 0.3 e at most, in perchlorates, where our DFT code's match a calculation with all the electrons."}, "notes": ["Sites are numbered by element in the order of the structure's list, and are given only where an element's atoms differ by 0.05 e or more.", "A Bader charge is not an oxidation state: in a salt it's usually smaller, and in an alloy it also counts how the atoms share the space.", "Our own script averages the atoms' charges, and gives any maximum of the density on a bond between two like atoms of a non-metal or metalloid to those atoms.", "The remaining notes are on the crystal's structure and ground state.", "The gap in r²SCAN is typically 20 to 30% too narrow, by our tests."], "structure": {"cell": {"a": 6.589, "b": 6.911, "c": 7.193, "beta": 98.97}, "sites": [["Y", "4e", 0.1407, 0.1399, 0.324], ["Se", "4e", 0.3522, 0.6181, 0.2893], ["O", "4e", 0.1761, 0.032, 0.6495], ["O", "4e", 0.1781, 0.6957, 0.7804], ["O", "4e", 0.488, 0.1848, 0.3602], ["F", "4e", 0.166, 0.1167, 0.0241]], "relaxed_in": "r²SCAN", "starting_structure": "a calculated one from the Materials Project"}, "values": {"mean_charges_e": {"Y": 2.36, "Se": 2.12, "O": -1.22, "F": -0.81}, "charges_of_unlike_sites_e": {"O1": -1.25, "O2": -1.23, "O3": -1.19}, "mean_basin_volumes_Å3": {"Y": 12.1, "Se": 13.6, "O": 14.1, "F": 12.9}}, "ground_state": {"method": "r²SCAN", "program": "our DFT code", "energy_above_hull_meV_per_atom": 3, "magnetic_order": "none"}, "run_times": {"this_property": ["Our DFT code, r²SCAN single point with Bader charges (24 atoms, 126 k-points): 14 s on 16 vCPUs (AMD EPYC)."]}}